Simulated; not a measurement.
{"formula": "CaMgS2", "space_group": "R-3m", "property": "Seebeck coefficient against doping and temperature", "of": {"carriers": "electrons"}, "method": {"name": "Boltzmann equation at a constant relaxation time, on HSE06's bands with spin–orbit coupling, as our own script fitted them to its levels and r²SCAN's", "program": "The DFT code and BoltzTraP2 26.3.1", "known_error": "In our only tests with gaps over 1 eV in r²SCAN, on three oxides and TiCoSb, whose gaps reach 2.2 eV, it fell short of all 14 measured coefficients, typically by a third."}, "notes": ["BoltzTraP2 interpolated the bands from 209 k-points that symmetry leaves distinct, and misses further points near the edges by about 1 meV.", "Each mass is that of one parabolic band with as many electrons and the same conductivity or Seebeck coefficient.", "The values without an axis are for grains of all orientations side by side.", "While one sign of carrier conducts, the coefficient depends on how the relaxation time changes with energy, and not on its length. The second set of values has scattering in proportion to the density of states, which in doped crystals missed measurements by more, nearly always falling short, and sometimes had the wrong sign.", "The highest power factor is sought among the dopings of 10¹⁷ to 10²¹ per cm³ that give the coefficient the carriers' own sign, and leave the Fermi level within 0.5 eV of the gap.", "Doping only moves the Fermi level in the static crystal's bands, which is crude at 10²¹ per cm³. Phonon drag and polarons are left out, and whether the crystal can be so doped or so heated isn't calculated.", "The remaining notes are on the crystal's structure and ground state.", "The gap in r²SCAN is typically 20 to 30% too narrow, by our tests."], "values": {"net_doping_per_cm3": [1e+18, 1e+19, 1e+20, 1e+21], "seebeck_coefficient_microvolt_per_K": {"300 K": [-501, -305, -128, -33], "600 K": [-591, -393, -204, -65], "900 K": [-644, -446, -253, -94]}, "seebeck_coefficient_with_scattering_by_density_of_states_microvolt_per_K": {"300 K": [-451, -258, -94, -17], "600 K": [-542, -345, -160, -37], "900 K": [-594, -396, -205, -57]}, "seebeck_coefficient_by_axis_microvolt_per_K": {"a": {"300 K": [-501, -305, -129, -33], "600 K": [-591, -394, -204, -66], "900 K": [-645, -448, -254, -96]}, "c": {"300 K": [-500, -304, -128, -32], "600 K": [-590, -392, -202, -62], "900 K": [-642, -444, -251, -90]}}, "conductivity_over_relaxation_time_1e18_per_ohm_m_s": {"300 K": [0.065, 0.65, 6.3, 56], "600 K": [0.063, 0.62, 6.2, 56], "900 K": [0.06, 0.6, 6.0, 55]}, "conductivity_over_relaxation_time_by_axis_1e18_per_ohm_m_s": {"a": {"300 K": [0.065, 0.65, 6.4, 57], "600 K": [0.063, 0.63, 6.2, 57], "900 K": [0.061, 0.61, 6.1, 56]}, "c": {"300 K": [0.064, 0.64, 6.2, 54], "600 K": [0.061, 0.61, 6.0, 53], "900 K": [0.059, 0.59, 5.8, 52]}}, "fermi_level_above_the_conduction_band_bottom_eV": {"300 K": [-0.09, -0.02, 0.06, 0.32], "600 K": [-0.23, -0.1, 0.03, 0.31], "900 K": [-0.39, -0.21, -0.01, 0.3]}, "conductivity_mass_in_electron_masses": {"300 K": [0.44, 0.44, 0.44, 0.5], "600 K": [0.45, 0.45, 0.46, 0.51], "900 K": [0.47, 0.47, 0.47, 0.52]}, "seebeck_mass_in_electron_masses": {"300 K": [1.1, 1.1, 1.1, 1.1], "600 K": [1.1, 1.1, 1.1, 1.1], "900 K": [1.1, 1.1, 1.1, 1.1]}, "highest_power_factor_over_relaxation_time_1e10_W_per_m_K2_s": {"300 K": 10, "600 K": 29, "900 K": 51}, "doping_at_that_power_factor_per_cm3": {"300 K": 9e+19, "600 K": 3e+20, "900 K": 5e+20}, "seebeck_coefficient_at_that_power_factor_microvolt_per_K": {"300 K": -136, "600 K": -135, "900 K": -134}, "gap_of_these_bands_eV": 3.79}, "structure": {"cell": {"a": 3.855, "c": 18.884}, "sites": [["Ca", "3a", 0, 0, 0], ["Mg", "3b", 0, 0, 0.5], ["S", "6c", 0, 0, 0.2431]], "relaxed_in": "r²SCAN", "starting_structure": "a calculated one from the Materials Project"}, "ground_state": {"method": "r²SCAN", "program": "dft", "energy_above_hull_meV_per_atom": 28, "magnetic_order": "none"}, "notes_on_the_results": {"notes": ["The bands are r²SCAN's, corrected by a fit to HSE06's own levels at 58 k-points. Near the edges the fit misses a point that is left out of it by about 1 meV, on average.", "The bands have a gap of 3.79 eV, against a gap of 3.19 eV in r²SCAN with spin–orbit coupling.", "Within 0.3 eV of their bottom, the conduction bands have minima at the zone-boundary point k = (0, 0.5, 1) (3 valleys). Here k is in the reciprocal axes of the conventional cell. Valleys with a barrier of under 15 meV between them count as one."]}, "run_times": {"this_property": ["r²SCAN+SOC single point with band energies, 5 runs (4 atoms, 108 k-points): from 5 s (bands at 4 k-points) to 14 s (bands at 100 k-points) on 4 vCPUs (Intel Xeon), summing to 46 s.", "Gaussian-process model of a hybrid's correction to the bands, 3 runs: 1 s each on 4 vCPUs (AMD EPYC), summing to 3 s.", "HSE06+SOC single point with band energies, 2 runs (4 atoms, 64 k-points, light settings): 17 s (bands at 28 k-points) and 30 s (bands at 20 k-points) on 16 vCPUs (AMD EPYC).", "BoltzTraP2, band interpolation and Boltzmann transport (4 atoms, 6 bands, 209 irreducible k-points): 6 s on 4 vCPUs (AMD EPYC).", "BoltzTraP2, band interpolation and search for valleys (4 atoms, 6 bands, 209 irreducible k-points): 4 s on 4 vCPUs (AMD EPYC).", "Together these used 16 vCPU-minutes."]}}